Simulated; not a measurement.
{"formula": "Cr5Si3B", "space_group": "P6_3/mcm", "property": "plasma frequency and Fermi velocity", "method": {"name": "r²SCAN", "program": "The DFT code and BoltzTraP2 26.3.1", "known_error": "In our tests on 28 metals, its plasma frequencies missed the measured ones by 13% in the median and were mostly too high, most of all in the magnets Fe and FeSn, at 1.7 and 2.6 times the measured."}, "notes": ["BoltzTraP2 interpolated the bands from 600 irreducible k-points. The sums over the Fermi surface are at 300 K, without spin–orbit coupling. The plasma frequency is Drude's, unscreened. All electrons are taken to have one mean free path λ, which isn't calculated. Correlations that make electrons heavier are left out.", "These are the figures of the magnetic order that is given, and can change much with that order.", "The remaining notes are on the crystal's structure and ground state.", "r²SCAN puts the magnetic metals Cr, Fe and Co too low in energy beside many of their compounds, so one that has been made can seem unstable, most of all where that element is among its competing phases.", "r²SCAN can give a metal moments that are too large, or that the real one lacks, and can choose the wrong order."], "values": {"plasma_frequency_eV": 2.93, "rms_fermi_velocity_1e5_m_per_s": 2.44, "resistivity_times_mean_free_path_1e-16_ohm_m2": 15.3, "lowest_plasma_frequency_eV": 2.25, "highest_plasma_frequency_eV": 3.96, "resistivity_times_mean_free_path_along_best_axis_1e-16_ohm_m2": 8.56, "resistivity_times_mean_free_path_along_worst_axis_1e-16_ohm_m2": 25.4, "spin_polarisation_of_current_percent": -23}, "structure": {"cell": {"a": 6.981, "c": 4.711}, "sites": [["Cr", "4d", "1/3", "2/3", 0], ["Cr", "6g", 0.2469, 0, 0.25], ["Si", "6g", 0.5985, 0, 0.25], ["B", "2b", 0, 0, 0]], "relaxed_in": "r²SCAN", "starting_structure": "a calculated one from the Materials Project"}, "ground_state": {"method": "r²SCAN", "program": "dft", "energy_above_hull_meV_per_atom": 35, "magnetic_order": "ferromagnetic"}, "notes_on_the_results": {"notes": ["The plasma frequency is 2.25 eV in the ab plane and 3.96 along c, with a root mean square of 2.93.", "The resistivity times λ is 25.4 × 10⁻¹⁶ Ω m² in the ab plane and 8.56 along c, with a harmonic mean of 15.3.", "The mean plasma frequency is 1.82 eV for the majority spin and 2.30 eV for the minority spin, which add in squares. In these sums the two spins have 0.31 and 0.30 states per eV and atom, with root-mean-square velocities of 2.14 and 2.71 × 10⁵ m/s. With one relaxation time, the current's spin polarisation is 23%, in favour of the minority spin."]}, "run_times": {"this_property": ["r²SCAN single point with band energies, 8 runs (18 atoms, 539 k-points, spin-polarised): from 31 s (bands at 48 k-points) to 2.0 min (bands at 320 k-points) on 16 vCPUs, summing to 11 min.", "BoltzTraP2, band interpolation and Boltzmann transport, 4 runs (18 atoms): from 6 s (22 bands, 48 irreducible k-points) to 12 s (25 bands, 600 irreducible k-points) on 4 vCPUs (AMD EPYC), summing to 32 s.", "Together these used 2.9 vCPU-hours."]}}